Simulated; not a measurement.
{"title": "A matched pair for the selective deposition of Ru: Ru(EtCp)(NC₄H₄), with aniline as the inhibitor, on Cu(111) and on SiOCH", "precursor": "Ru(EtCp)(NC₄H₄) [(ethylcyclopentadienyl)(pyrrolyl)ruthenium]", "inhibitor": "aniline", "co-reactant": "H₂ [hydrogen]", "series": ["Selective deposition: each precursor, after aniline, on two surfaces. The first is bare Cu(111), and the second is methylated amorphous SiO₂ (a model of SiOCH), with 2.8 Si–CH₃ and 1.4 OH per nm²", "Selective deposition: Ru(EtCp)(NC₄H₄) [(ethylcyclopentadienyl)(pyrrolyl)ruthenium], after each inhibitor, on two surfaces. The first is bare Cu(111), and the second is methylated amorphous SiO₂ (a model of SiOCH), with 2.8 Si–CH₃ and 1.4 OH per nm²"], "method": "Plane-wave PAW DFT, on periodic slabs. Learned potentials quenched any glass and proposed the poses and paths, and r²SCAN+rVV10 refined the lowest, so it gives the structures, bond lengths and charges. The other functionals' energies are single points on those structures, with hybrids only where the slab has a gap. A lower pose or path may exist, and only a few sorts of first reaction were searched. On a layer those were up to three sorts at what is left of the surface, and one attack on the inhibitor.", "known_errors": "Such calculations failed our test of whether they predict a measured selectivity. A kinetic rule, which we fixed beforehand, turned their energies into a call of growth on one surface, on the other, or with no selectivity. It was right for 22 of 50 published cases (44%), where always saying “no selectivity” is right for 25. Of the 25 selective cases it got 6 and had 3 backwards, and it called 9 of the other 25 selective. Where all the functionals agreed it was right for 19 of 38. On 24 further cases it got 11, as does that same guess. This tests the slabs, the energies and that rule together, and says nothing of any one energy's accuracy. The simpler comparisons of rates that are given here weren't tested themselves, and neither they nor the methods' agreement should be read as a forecast of whether or where a film grows. Each surface is one small, ideal patch, which is taken to stay as it is. A rate is that of the most reactive site that was found, however scarce, so a face with few such sites can seem as reactive as one with many. Steps, grain boundaries, dirt, later reactions, the precursor's decomposition in the gas and the growth of nuclei are left out, so a ratio of first steps' rates isn't a film's selectivity. This method's transition states missed our check against measurements: r²SCAN+rVV10 put 18 of 19, mostly of small molecules on silicon and metals, lower against the gas than experiments do, and was off by 0.38 eV on average (76% of their mean size, or 3.7 decades in a rate at 250 °C), and rev-vdW-DF2 by 0.30 eV (59%). A second check judged r²SCAN+rVV10's mean errors by pass marks that we fixed beforehand. Its measurements are mostly of small molecules, and its desorptions mostly of weakly bound ones, near 200 K. The 55 free-energy barriers to desorption from metals were 22% off, mostly too high, which passes, but is no better than guessing one value for all (rev-vdW-DF2 was 30% off, mostly too low, and misses). Without Au and Ag r²SCAN+rVV10's error is 32%, which would miss. The 31 on bare oxides and graphite were 18% off, which passes (rev-vdW-DF2 was 29% off, and misses). The 20 prefactors of desorption were 1.5 decades off, mostly too high, which only just passes, but is no better than guessing one value for all. The 16 free-energy barriers to a first reaction on metals were 26% off, mostly too low, which misses (rev-vdW-DF2 was 26% off, mostly too low, and misses). The 14 free-energy barriers to a layer's decomposition on metals were 51% off, mostly too high, which misses, and is no better than guessing one value for all (rev-vdW-DF2 was 50% off, and misses). The worst was four times too high, in a perfect layer that left its fragments no free site, and 3 more layers gave no value. The 10 chances that a precursor reacts at a collision were 4.2 decades off, too high in 8, which misses, and is no better than guessing one value for all (rev-vdW-DF2 was 4.0 decades off, too high in 8, and misses). About half of those references are our estimates from the dose that saturates a face, whereas the calculation is for its best site. The 12 chances that H₂ or CH₄ reacts at a collision with a metal were 1.6 decades off, too high in 12, which passes (rev-vdW-DF2 was 1.0 decades off, too high in 10, and passes). The 43 full layers' densities were 27% off, which misses. On metals the outcome was right for 42 of 43 molecules that react on heating, and 18 of 27 that leave whole, which misses. Another 5 of its slowest cases hadn't ended. No rate was checked for a precursor of Mo, Ru or Hf, on a native oxide, or for any precursor on a layer. The SiOCH slab may not be in its lowest form. ", "definitions": "Energies are electronic ones, in eV, with no zero-point term. A binding energy, a top and a reaction energy count from the surface and the molecule apart, and are negative where they lie lower. A reaction's top is its highest saddle, or what stands in for one, and its products may lie higher still. Its barrier is that top above the whole molecule's bound state, as it's given. No barrier was searched between that state and the gas or a path's start, so the desorption barrier is taken as the binding's size. A reaction's values are those of the site where its path was followed, and its product may lie lower at another. A table of the fastest reaction's rates takes each method's own fastest at each temperature. But on a layer each reaction's way in from the gas was followed too, and gives the top where it's the harder step. A layer's loss counts from the intact layer, with any co-reactant apart. It's that of one of the better-held molecules, so a weaker one may go sooner, and the last ones later. A method that has no value for it is given r²SCAN+rVV10's in the fates. Those and the uptakes are a freshly dosed layer's, before any co-reactant. A star marks what is bound to the surface, and ·H a molecule or ligand that has taken up a hydrogen.", "rates": {"about": "Rates are by transition-state theory, from each named method's energies on r²SCAN+rVV10's structures, with a value for each temperature. The spread is the range of the methods' logarithms. rev-vdW-DF2 and optB88-vdW are close kin, so their agreement shows little. Gases are ideal, with their translation, rigid rotation, symmetry number and spin. Calculated vibrations are r²SCAN+rVV10's harmonic ones, of the whole molecule and of the surface's light atoms that it engages. A small imaginary one counts as real, and any under 50 cm⁻¹ is raised to that. Estimated vibrations come from a rule of ours, which turns a gas's rigid motions into soft vibrations and is fitted to calculated ones, so their prefactors are only typical ones. On 919 calculated states, most of them outside that fit, it misses the free energy's thermal part by 12% on average (about 13-fold in a rate at 280 °C), and by far more with bulky ligands, so it's shifted to match a like calculated state where there is one. For a bulky precursor that is bonded or reacting on an insulator's layer, that shift instead comes from fits of ours to how tightly its structure is held, made on about 4,000 calculated states. With each face left out in turn, they miss those states' thermal part by 5% on average (about threefold in a rate at 250 °C). They're less sure in the most crowded states, and at a top that is no saddle. On a conductor's layer the same fits are used, and are less sure, since they were made on insulators. They're corrected there by half of their mean miss on the clean face, for that precursor or else for others. Every site is taken to cover 0.2 nm², to match the calculated one, to ignore its neighbours and to trap each molecule that strikes it while it's empty. Desorption follows from that by detailed balance. “At once” marks a constant over kT/h, about 10¹³ s⁻¹, where this theory fails and no spread is given. A reaction's rate is how fast an unreacted site is converted for good, if that were its only reaction. A product can fall back until its by-product leaves, or until a further step uses it up, which is assumed to take a second. Only the time that a site spends unreacted is counted, so a rate can exceed that step's. A layer's group that leaves as a molecule counts as lost only once it's in the gas. An H atom that splits off an arriving molecule on a metal is assumed not to return. The rate includes the wait for a molecule, so it can't exceed the collisions, and methods that all reach that limit may still differ on the barrier. Tunnelling, other conformers and a weakly bound molecule's free gliding are left out, so the spread isn't the whole error. These are single steps on an ideal face, and not rates of growth.", "celsius": [150, 250, 350], "pressures_Pa": {"precursor": 10, "inhibitor": 100, "co-reactant": 100}}, "surfaces": {"Cu(111)": {"is": "bare Cu(111)", "work_function_eV": {"r²SCAN+rVV10": 4.93}}, "SiOCH": {"is": "methylated amorphous SiO₂ (a model of SiOCH), with 2.8 Si–CH₃ and 1.4 OH per nm²", "note": "This is one patch of 1.5 nm² of one glass, whose sites differ from each other and from other patches'. It has strained small rings, and hollows about 5 Å deep. Its methyls are all on top, where a real low-k film also has them inside, and often pores.", "slab's_band_edges_from_the_vacuum_eV": {"r²SCAN+rVV10": {"highest_filled": -7.73, "lowest_empty": -1.43}, "HSE06-D3(BJ)": {"highest_filled": -8.57, "lowest_empty": -1.24}}}}, "precursor_on_the_clean_surfaces": {"Cu(111)": {"cell": "0.88 nm², 64 atoms before the gas, 4×4 k-points and 510 eV", "doubts": ["Some of these results are doubtful; see the notes after them."], "whole_molecule": {"held_by": "1 bond between its N and the face's Cu", "shortest_distances_Å": {"its N to the face's Cu": 2.03}, "bader_charge_of_the_bound_molecule_e": 0.01, "binding_energy_eV": {"r²SCAN+rVV10": -1.6, "rev-vdW-DF2": -1.3, "optB88-vdW": -1.49, "spread": "0.30 eV (19%)"}, "vibrations": "calculated", "desorption": {"log10_prefactor_per_second_at_250_C": 18.0, "log10_rate_constant_per_second": {"r²SCAN+rVV10": [0.0, 3.5, 5.8], "rev-vdW-DF2": [3.6, 6.4, 8.2], "optB88-vdW": [1.3, 4.5, 6.7], "spread": [3.6, 2.9, 2.4]}}}, "fastest_reaction_by_r²SCAN+rVV10_at_250_C": {"equation": "Ru(EtCp)(NC₄H₄) → C₁₁H₁₂NRu* + H*, by C–H scission", "doubts": ["Some of these results are doubtful; see the notes after them."], "sort": "scission of one of its C–H bonds", "lengths_at_its_top_Å": {"C–H, parting": 1.67}, "bader_charge_of_the_gas's_atoms_at_its_end_e": -0.7, "barrier_eV": {"r²SCAN+rVV10": 1.58, "rev-vdW-DF2": 1.82, "optB88-vdW": 1.94, "spread": "0.36 eV (23%)"}, "top_eV": {"r²SCAN+rVV10": -0.02, "rev-vdW-DF2": 0.52, "optB88-vdW": 0.45, "spread": "0.54 eV"}, "reaction_energy_eV": {"r²SCAN+rVV10": -1.42, "rev-vdW-DF2": -0.82, "optB88-vdW": -0.88, "spread": "0.60 eV (42%)"}, "vibrations": "calculated and estimated", "log10_prefactor_per_second_at_250_C": 13.7, "notes_on_the_results": {"doubts": ["By r²SCAN+rVV10 at 250 °C its H could return within a second, so its rate holds only if that H is carried off.", "On its path the molecule comes near its periodic image, so the values include that contact.", "Its reaction energy is that of a lower form of the product, to which no way was calculated."]}}, "other_reactions": [{"equation": "Ru(EtCp)(NC₄H₄) → Ru(EtCp)* + NC₄H₄*", "r²SCAN+rVV10": {"reaction_energy_eV": -1.19}, "notes_on_the_results": {"doubts": ["At 250 °C its product mostly falls back."]}}, {"equation": "Ru(EtCp)(NC₄H₄) → Ru(NC₄H₄)* + EtCp*", "doubts": ["Some of these results are doubtful; see the notes after them."], "r²SCAN+rVV10": {"reaction_energy_eV": -0.57}, "notes_on_the_results": {"doubts": ["Its saddle is very loose, or another motion's.", "On its path the molecule comes near its periodic image, so the values include that contact."]}}], "notes_on_the_results": {"doubts": ["The bound molecule comes within 3.0 Å of its periodic image, so its energy includes that contact.", "The lowest pose, at -1.85 eV in r²SCAN+rVV10, has one of the molecule's own bonds open. It isn't taken as the bound molecule, as a reaction's path opens such a bond on its way. That can be easy, and a molecule that settles in that pose is held more firmly, and may face higher barriers, than is given."]}}, "SiOCH": {"cell": "1.45 nm², 109 atoms before the gas, 1×1 k-points and 540 eV", "whole_molecule": {"held_by": "1 hydrogen bond between its N and the face's H", "shortest_distances_Å": {"its N to the face's H": 1.65}, "bader_charge_of_the_bound_molecule_e": 0.07, "binding_energy_eV": {"r²SCAN+rVV10": -1.06, "rev-vdW-DF2": -1.01, "optB88-vdW": -1.28, "HSE06-D3(BJ)": -1.19, "ωB97M-V": -1.08, "spread": "0.27 eV (25%)"}, "vibrations": "calculated", "desorption": {"log10_prefactor_per_second_at_250_C": 18.4, "log10_rate_constant_per_second": {"r²SCAN+rVV10": [7.0, 9.2, 10.6], "rev-vdW-DF2": [7.5, 9.6, 11.0], "optB88-vdW": [4.3, 7.0, 8.9], "HSE06-D3(BJ)": [5.3, 7.8, 9.5], "ωB97M-V": [6.7, 8.9, 10.4], "spread": [3.2, 2.6, 2.1]}}}, "fastest_reaction_by_r²SCAN+rVV10_at_250_C": {"equation": "O–H* + Ru(EtCp)(NC₄H₄) → O–Ru(EtCp)* + pyrrole", "doubts": ["Some of these results are doubtful; see the notes after them."], "sort": "exchange of its NC₄H₄ with the face's O–H", "lengths_at_its_top_Å": {"O–H, parting": 1.63, "H–N, forming": 1.06, "Ru–O, forming": 2.59}, "barrier_eV": {"r²SCAN+rVV10": 1.21, "rev-vdW-DF2": 1.17, "optB88-vdW": 1.1, "HSE06-D3(BJ)": 1.41, "ωB97M-V": 1.35, "spread": "0.31 eV (26%)"}, "top_eV": {"r²SCAN+rVV10": 0.15, "rev-vdW-DF2": 0.16, "optB88-vdW": -0.17, "HSE06-D3(BJ)": 0.21, "ωB97M-V": 0.27, "spread": "0.44 eV (293%)"}, "reaction_energy_with_the_by_product_in_the_gas_eV": {"r²SCAN+rVV10": 1.07, "rev-vdW-DF2": 0.98, "optB88-vdW": 0.75, "HSE06-D3(BJ)": 1.01, "ωB97M-V": 1.13, "spread": "0.38 eV (36%)"}, "the_same_with_the_product_settled_to_a_lower_form_which_the_rates_do_not_use_eV": {"r²SCAN+rVV10": 0.97, "rev-vdW-DF2": 0.88, "optB88-vdW": 0.6, "HSE06-D3(BJ)": 0.91, "ωB97M-V": 1.03, "spread": "0.43 eV (44%)"}, "desorption_barrier_of_the_by_product_eV": {"r²SCAN+rVV10": 1.31, "rev-vdW-DF2": 1.18, "optB88-vdW": 1.32, "HSE06-D3(BJ)": 1.19, "ωB97M-V": 1.22, "spread": "0.14 eV (11%)"}, "vibrations": "calculated", "log10_prefactor_per_second_at_250_C": 12.3, "notes_on_the_results": {"doubts": ["Its rate has the by-product leave before the product takes its settled form. If the two go together, the reaction may last more readily than its rate says, by up to 1.0 decades in r²SCAN+rVV10 at 250 °C."]}}, "other_reactions": [{"equation": "O–H* + Ru(EtCp)(NC₄H₄) → O–Ru(NC₄H₄)* + EtCpH", "r²SCAN+rVV10": {"reaction_energy_with_the_by_product_in_the_gas_eV": 2.3}, "notes_on_the_results": {"doubts": ["A path with a saddle 0.12 eV lower was passed over, for its poorer product or its other stages."]}}]}}, "inhibitor_on_the_clean_surfaces": {"Cu(111)": {"cell": "0.88 nm², 64 atoms before the gas, 4×4 k-points and 510 eV", "whole_molecule": {"held_by": "1 bond between its N and the face's Cu", "shortest_distances_Å": {"its N to the face's Cu": 2.21}, "bader_charge_of_the_bound_molecule_e": 0.06, "binding_energy_eV": {"r²SCAN+rVV10": -1.18, "rev-vdW-DF2": -0.86, "optB88-vdW": -0.96, "spread": "0.32 eV (27%)"}, "vibrations": "calculated", "desorption": {"log10_prefactor_per_second_at_250_C": 17.2, "log10_rate_constant_per_second": {"r²SCAN+rVV10": [4.3, 6.8, 8.4], "rev-vdW-DF2": [8.1, 9.8, 11.0], "optB88-vdW": [6.9, 8.9, 10.2], "spread": [3.8, 3.0, 2.6]}}}, "fastest_reaction_by_r²SCAN+rVV10_at_250_C": {"equation": "aniline → NHPh* + H*, by N–H scission", "doubts": ["Some of these results are doubtful; see the notes after them."], "sort": "scission of its N–H bond", "lengths_at_its_top_Å": {"N–H, parting": 1.62}, "bader_charge_of_the_gas's_atoms_at_its_end_e": -0.78, "barrier_eV": {"r²SCAN+rVV10": 1.25, "rev-vdW-DF2": 1.4, "optB88-vdW": 1.56, "spread": "0.31 eV (25%)"}, "top_eV": {"r²SCAN+rVV10": 0.07, "rev-vdW-DF2": 0.54, "optB88-vdW": 0.6, "spread": "0.53 eV"}, "vibrations": "calculated", "log10_prefactor_per_second_at_250_C": 12.5, "notes_on_the_results": {"doubts": ["By r²SCAN+rVV10 at 250 °C its H could return within a second, so its rate holds only if that H is carried off.", "Its reaction energy is that of a lower form of the product, to which no way was calculated."]}}, "log10_rate_of_the_fastest_reaction_per_site_per_second": {"r²SCAN+rVV10": [0.6, 1.4, 1.3], "rev-vdW-DF2": [-3.9, -3.1, -2.5], "optB88-vdW": [-4.7, -3.7, -3.0], "spread": [5.3, 5.1, 4.3]}, "other_reactions": [{"equation": "aniline → C₆H₆N* + H*, by C–H scission"}]}, "SiOCH": {"cell": "1.45 nm², 109 atoms before the gas, 1×1 k-points and 540 eV", "whole_molecule": {"held_by": "1 hydrogen bond between its N and the face's H and 1 hydrogen bond between its H and the face's O", "shortest_distances_Å": {"its N to the face's H": 1.87, "its H to the face's O": 2.24}, "bader_charge_of_the_bound_molecule_e": 0.06, "binding_energy_eV": {"r²SCAN+rVV10": -0.93, "rev-vdW-DF2": -0.91, "optB88-vdW": -1.13, "HSE06-D3(BJ)": -1.05, "ωB97M-V": -0.98, "spread": "0.22 eV (24%)"}, "vibrations": "calculated", "desorption": {"log10_prefactor_per_second_at_250_C": 17.6, "log10_rate_constant_per_second": {"r²SCAN+rVV10": [7.8, 9.7, 10.9], "rev-vdW-DF2": [8.1, 9.9, 11.1], "optB88-vdW": [5.4, 7.8, 9.3], "HSE06-D3(BJ)": [6.3, 8.5, 9.9], "ωB97M-V": [7.2, 9.2, 10.5], "spread": [2.7, 2.1, 1.8]}}}, "fastest_reaction_by_r²SCAN+rVV10_at_250_C": {"equation": "aniline → NHPh* + H*, by N–H scission, opening one of the face's Si–O bonds", "doubts": ["Some of these results are doubtful; see the notes after them."], "sort": "scission of its N–H bond", "lengths_at_its_top_Å": {"N–H, parting": 1.48, "O–Si, parting": 1.95, "H–O, forming": 1.08, "N–Si, forming": 1.84}, "bader_charge_of_the_gas's_atoms_at_its_end_e": -0.11, "barrier_eV": {"r²SCAN+rVV10": 1.51, "rev-vdW-DF2": 1.56, "optB88-vdW": 1.6, "HSE06-D3(BJ)": 1.48, "ωB97M-V": 1.52, "spread": "0.12 eV (8%)"}, "top_eV": {"r²SCAN+rVV10": 0.58, "rev-vdW-DF2": 0.65, "optB88-vdW": 0.48, "HSE06-D3(BJ)": 0.43, "ωB97M-V": 0.53, "spread": "0.22 eV (38%)"}, "vibrations": "calculated", "log10_prefactor_per_second_at_250_C": 12.2, "notes_on_the_results": {"doubts": ["By r²SCAN+rVV10 at 250 °C its product mostly falls back, so its rate rests on the assumed further step, and would be higher if that is quicker."]}}, "log10_rate_of_the_fastest_reaction_per_site_per_second": {"r²SCAN+rVV10": [-7.3, -8.1, -7.2], "rev-vdW-DF2": [-9.6, -8.7, -7.4], "optB88-vdW": [-7.5, -7.0, -5.9], "HSE06-D3(BJ)": [-6.1, -7.3, -6.7], "ωB97M-V": [-6.7, -7.5, -7.1], "spread": [3.5, 1.7, 1.5]}, "other_reactions": [{"equation": "OH* + aniline → NHPh* + H₂O", "r²SCAN+rVV10": {"reaction_energy_with_the_by_product_in_the_gas_eV": 0.24}}]}}, "inhibitor_layers": {"Cu(111)": {"form": "a layer of C₆H₆N from aniline, held by N–Cu bonds (aniline → C₆H₆N* + ½ H₂)", "height_Å": 6.4, "bonds_to_the_face": {"N–Cu": {"for_each_molecule": 2.0, "mean_Å": 2.04}}, "share_of_the_face_hidden_from_above": 1.0, "widest_opening_from_above_Å": 0.1, "widest_opening_with_one_missing_Å": 1.8, "energy_of_adding_the_first_eV": {"r²SCAN+rVV10": -0.46, "rev-vdW-DF2": -0.1, "optB88-vdW": -0.18, "spread": "0.36 eV (78%)"}, "notes_on_the_results": {"doubts": ["At 200 °C, with the inhibitor at 100 Pa and what it gives off at 0.1 Pa, this layer's free energy is about 1.2 eV a cell above that of the clean face, by r²SCAN+rVV10 and a lone molecule's thermal terms. So it would fill only with more of the inhibitor, or less of that gas."]}}, "SiOCH": {"form": "a layer of C₆H₆N and H from aniline, held by N–Si bonds, in which each molecule has opened one of the face's own bonds (aniline → C₆H₆N* + H*)", "doubts": ["Some of these results are doubtful; see the notes after them."], "height_Å": 5.3, "bonds_to_the_face": {"N–Si": {"for_each_molecule": 1.0, "mean_Å": 1.73}}, "hydrogen_bonds": {"the face's O–H to its N": {"for_each_molecule": 0.2, "mean_Å": 1.81}}, "share_of_the_face_hidden_from_above": 0.88, "widest_opening_from_above_Å": 2.2, "widest_opening_with_one_missing_Å": 3.1, "face's_protons_left_in_the_cell": {"O–H": 8}, "energy_of_adding_the_first_eV": {"r²SCAN+rVV10": -0.95, "rev-vdW-DF2": -0.88, "optB88-vdW": -1.04, "HSE06-D3(BJ)": -1.04, "ωB97M-V": -0.98, "spread": "0.16 eV (17%)"}, "notes_on_the_results": {"doubts": ["By r²SCAN+rVV10 this form wouldn't be taken up in 100 s at 100 Pa and then stay for a second, between 100 and 300 °C, so the layer may not form.", "Its first molecule's energy is -0.95 eV in r²SCAN+rVV10, where the separate calculation of its reactions on the clean face gave -0.54, at another site or in another pose or cell.", "The layer with a hole lies 0.5 eV above the best packing of as many molecules, and one of its face's atoms is 3.3 Å from its place on the clean face. So the hole may be more reactive than a site that was never filled."]}}}, "precursor_on_a_full_layer": {"Cu(111)": {"note": "These take the layer as given, though r²SCAN+rVV10 doesn't show it to stay at 350 °C.", "cell": "1.48 nm², with 212 atoms in the slab and its layer, 2×2 k-points and a cutoff of 510 eV", "not_searched": ["The clean face's reaction Ru(EtCp)(NC₄H₄) → Ru(NC₄H₄)* + EtCp* wasn't searched here.", "The products of scission of its Ru–NC₄H₄ bond didn't keep their bonds as DFT relaxed them.", "The products of scission of one of its C–H bonds didn't keep their bonds as DFT relaxed them."], "whole_molecule": {"held_by": "no bond or hydrogen bond, going by distances", "shortest_distances_Å": {"its H to an inhibitor's C": 2.65}, "height_of_its_Ru_above_the_undisturbed_layer's_highest_heavy_atom_Å": 4.0, "bader_charge_of_the_bound_molecule_e": 0.0, "binding_energy_eV": {"r²SCAN+rVV10": -0.52, "rev-vdW-DF2": -0.46, "optB88-vdW": -0.67, "spread": "0.21 eV (40%)"}, "vibrations": "estimated", "desorption": {"log10_rate_constant_per_second": {"r²SCAN+rVV10": ["at once", "at once", "at once"], "rev-vdW-DF2": ["at once", "at once", "at once"], "optB88-vdW": [11.3, 12.6, "at once"]}}}, "fastest_reaction_by_r²SCAN+rVV10_at_250_C": {"equation": "[C₆H₆N]* + Ru(EtCp)(NC₄H₄) → EtCp* + [C₆H₆N]Ru(NC₄H₄), where the inhibitor's group is in square brackets", "doubts": ["Its way in between the inhibitors wasn't followed all the way from the gas, and may have a higher point.", "Some of these results are doubtful; see the notes after them."], "sort": "an attack at the N that anchors the inhibitor, with a ligand going to the face's Cu", "vibrations": "estimated", "notes_on_the_results": {"doubts": ["Its energy rises all the way to its products, with no transition state.", "In the learned potential its products didn't keep the equation's bonds while they lay together on the surface, so only their energy apart is given.", "The search drew one of the face's own Cu atoms 8.3 Å up, and the energies include that. No barrier to that was calculated.", "The search drew one of the face's own Cu atoms 5.6 Å up in the products, and the energies include that. No barrier to that was calculated."]}}, "log10_rate_of_the_fastest_reaction_per_site_per_second": {"rev-vdW-DF2": [-45.3, -36.1, -29.8], "optB88-vdW": [-43.5, -34.6, -28.5]}}, "SiOCH": "It wasn't calculated, since this layer isn't shown to stay at any of these temperatures, by any of the methods."}, "precursor_on_a_layer_with_one_molecule_missing": {"Cu(111)": {"note": "These take the layer as given, though r²SCAN+rVV10 doesn't show it to stay at 350 °C.", "cell": "1.48 nm², with 199 atoms in the slab and its layer, 2×2 k-points and a cutoff of 510 eV", "not_searched": ["The clean face's reaction Ru(EtCp)(NC₄H₄) → Ru(NC₄H₄)* + EtCp* wasn't searched here."], "whole_molecule": {"held_by": "no bond or hydrogen bond, going by distances", "shortest_distances_Å": {"its Ru to an inhibitor's H": 3.11}, "height_of_its_Ru_above_the_undisturbed_layer's_highest_heavy_atom_Å": 3.4, "bader_charge_of_the_bound_molecule_e": 0.01, "binding_energy_eV": {"r²SCAN+rVV10": -0.6, "rev-vdW-DF2": -0.53, "optB88-vdW": -0.77, "spread": "0.24 eV (40%)"}, "vibrations": "estimated", "desorption": {"log10_rate_constant_per_second": {"r²SCAN+rVV10": [12.2, "at once", "at once"], "rev-vdW-DF2": [12.9, "at once", "at once"], "optB88-vdW": [10.1, 11.6, 12.6], "spread": [2.8, null, null]}}}, "fastest_reaction_by_r²SCAN+rVV10_at_250_C": {"equation": "Ru(EtCp)(NC₄H₄) → C₁₁H₁₂NRu* + H*, by C–H scission", "doubts": ["Some of these results are doubtful; see the notes after them."], "sort": "scission of one of its C–H bonds", "lengths_at_its_top_Å": {"C–H, parting": 1.66}, "barrier_eV": {"r²SCAN+rVV10": 2.29, "rev-vdW-DF2": 2.55, "optB88-vdW": 2.5, "spread": "0.26 eV (11%)"}, "reaction_energy_eV": {"r²SCAN+rVV10": 1.0, "rev-vdW-DF2": 1.43, "optB88-vdW": 1.13, "spread": "0.43 eV (43%)"}, "vibrations": "estimated", "notes_on_the_results": {"doubts": ["By r²SCAN+rVV10 at 250 °C its H could return within a second, so its rate holds only if that H is carried off."]}}, "log10_rate_of_the_fastest_reaction_per_site_per_second": {"r²SCAN+rVV10": [-17.9, -15.3], "rev-vdW-DF2": [-25.4, -21.0, -18.0], "optB88-vdW": [-22.0, -18.2, -15.6]}}, "SiOCH": "It wasn't calculated, since this layer isn't shown to stay at any of these temperatures, by any of the methods."}, "comparison": {"about": "These are calculated steps on ideal slabs, and no forecast of whether or where a film grows, even where the methods agree. A rule that we built on such steps called 22 of 50 published cases of selective deposition rightly (44%), where always saying “no selectivity” gets 25. What follows comes from the same states as the rates above. The precursor's uptake is how often an empty site gains it for at least a second. Where the bound molecule stays that long, every collision is assumed to count, less any that a calculated saddle before that state turns back. Otherwise it's the collisions times the chance of its likeliest reaction that leaves its central atom there. It has a range where a product can fall back or carry that atom off, or where the whole molecule, if it ignored its neighbours, would fill most sites but leaves within a second, as the further step that uses that state up takes a second or no time. Where r²SCAN+rVV10 has a by-product leave within that second, its calculated exit is the further step, and gives no range. By our own criterion the inhibitor stays where a lone molecule takes the layer's form within 100 s at 100 Pa, and then can't return to the gas within a second. A form that loses an H to a metal, or an acidic one to a bare metallic nitride's N or a metal's adsorbed O (whose hop to the metal is assumed), stays instead unless it's over 0.2 eV uphill in free energy, with that H adsorbed or gone as H₂ at 0.1 Pa, and always where we lack the H's energy. The layer is then taken to be complete, unless heat removes one of its molecules, or takes one over the top of a scission on a metal (other than a β hydrogen's), within a second, which may only thin it, and the precursor then has no rate. Nor has it where a form that wouldn't last crosses such a top, or loses one of two fragments other than H, sooner than it returns to the gas. Otherwise, where no form stays the surface is taken to be clean, though a few molecules may still break there, and where only another form does, whose layer wasn't calculated, the precursor has no rate. A layer is full by our own cut-off on what a further molecule gains, and a missing molecule's site is as it was before the inhibitor came. Further bonds, cross-links and reactions of a molecule's leftover ligands are left out, and only a few sorts of loss were searched. A form that has given off a by-product is assumed not to return, though on a hydroxylated oxide it might, by taking a neighbouring OH's proton.", "the_inhibitor's_fate": {"Cu(111)": {"note": "These leave out its decomposition, which has no calculated rate.", "r²SCAN+rVV10": ["stays but may not fill its layer", "stays only if its by-product can't return", "doesn't stay"], "rev-vdW-DF2": ["doesn't stay", "doesn't stay", "doesn't stay"], "optB88-vdW": ["doesn't stay", "doesn't stay", "doesn't stay"]}, "SiOCH": {"r²SCAN+rVV10": ["doesn't stay by the paths that were found", "doesn't stay by the paths that were found", "doesn't stay"], "rev-vdW-DF2": ["doesn't stay by the paths that were found", "doesn't stay by the paths that were found", "doesn't stay"], "optB88-vdW": ["doesn't stay by the paths that were found", "doesn't stay by the paths that were found", "doesn't stay"], "HSE06-D3(BJ)": ["doesn't stay by the paths that were found", "doesn't stay by the paths that were found", "doesn't stay"], "ωB97M-V": ["doesn't stay by the paths that were found", "doesn't stay by the paths that were found", "doesn't stay"]}}, "log10_of_the_precursor's_uptake_on_Cu(111)_over_that_on_SiOCH": {"without the inhibitor": {"r²SCAN+rVV10": [13.9, "8.4 to 11.4", 6.5], "rev-vdW-DF2": ["3.6 to 12.8", "2.2 to 4.7", "1.4 to 3.4"], "optB88-vdW": ["2.9 to 10.0", "0.7 to 4.6", "0.0 to 3.3"], "spread": [11.0, 7.7, 6.5]}}, "at_250_C": {"the inhibitor": "By r²SCAN+rVV10, on Cu(111) the inhibitor stays only if its by-product can't return, and on SiOCH it doesn't stay by the paths that were found. On Cu(111) the layer's form lasts only if the H that it loses is carried off. On Cu(111) the full layer's free energy is about 1.7 eV a cell above that of the clean face, with its by-product at 0.1 Pa, so it may not fill. On Cu(111) no rate is given for the layer's loss by heat or H₂. By rev-vdW-DF2 and optB88-vdW, on Cu(111) it doesn't stay.", "without the inhibitor": "By r²SCAN+rVV10, on Cu(111) the precursor is taken up by reacting (Ru(EtCp)(NC₄H₄) → C₁₁H₁₂NRu* + H*, by C–H scission), at about 10^1 s⁻¹, or at about 10^4 s⁻¹ if the whole molecule, which fills most sites but leaves within a second, is used up at once. On Cu(111) that holds only if the H that it loses doesn't return. On SiOCH the precursor is taken up by reacting (O–H* + Ru(EtCp)(NC₄H₄) → O–Ru(EtCp)* + pyrrole), at about 10^-7 s⁻¹. On SiOCH that reaction may have an easier way than the one that is given, so the rate may be too low. Its calculated uptake is at least tenfold faster on Cu(111) by r²SCAN+rVV10 and rev-vdW-DF2, but left undecided between the two by optB88-vdW."}}, "run_times": {"about": "Measured hours of all the calculations that this pair draws on, most of which other records share. A card is a GPU.", "programs": ["dft", "dft", "PET-MAD-S 1.6.0", "dft-python", "simple-dftd3 1.7"], "r²SCAN+rVV10": {"core_hours": 1854.56, "card_hours": 0.07}, "rev-vdW-DF2": {"core_hours": 277.92}, "optB88-vdW": {"core_hours": 237.44}, "HSE06-D3(BJ)": {"core_hours": 26.09, "card_hours": 0.07}, "ωB97M-V": {"core_hours": 106.4, "card_hours": 0.15}, "searches, and other runs": {"core_hours": 918.84, "card_hours": 0.31}}}